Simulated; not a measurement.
{"formula": "CH8BeF4LiNO", "space_group": "P2_1/c", "property": "refractive index and optical absorption", "method": {"name": "r²SCAN+rVV10 by independent particles, moved to HSE06's gap, without excitons, local fields, phonons or spin–orbit coupling", "program": "dft", "known_error": "In our tests on 54 crystals with direct gaps over 1.2 eV, it missed the refractive index measured below the gap by 3% on average, while Abbe numbers were about a quarter too high, and absorption near the edge was often only half the measured."}, "notes": ["Local fields would lower the index and the absorption most for light polarised perpendicular to its layers. In our tests on four layered semiconductors, that index less the one within the layers was 0.2 to 0.6 too high, so a large birefringence may be half the real one, and a small one many times too small or of the wrong sign.", "The onsets share the error of HSE06's gap. In our tests on 19 crystals other than halides to which it gave over 6 eV, HSE06 missed the measured gap, mostly an edge of absorption, by 0.65 eV on average, and was usually too narrow.", "The remaining notes are on the crystal's structure and ground state.", "The gap in r²SCAN+rVV10 is typically 20 to 30% too narrow, by our tests."], "structure": {"cell": {"a": 12.166, "b": 4.717, "c": 9.889, "beta": 98.98}, "sites": [["Li", "4e", 0.0058, 0.1737, 0.3502], ["Be", "4e", 0.1295, 0.1724, 0.1172], ["C", "4e", 0.3412, 0.7347, 0.485], ["O", "4e", 0.4573, 0.2286, 0.2824], ["N", "4e", 0.235, 0.7338, 0.3879], ["H", "4e", 0.17, 0.7321, 0.4428], ["H", "4e", 0.2281, 0.5867, 0.8285], ["H", "4e", 0.2284, 0.5582, 0.325], ["H", "4e", 0.3403, 0.5856, 0.0536], ["H", "4e", 0.3476, 0.538, 0.543], ["H", "4e", 0.3771, 0.2399, 0.2544], ["H", "4e", 0.4109, 0.7531, 0.4289], ["H", "4e", 0.4872, 0.086, 0.7599], ["F", "4e", 0.026, 0.2086, 0.6755], ["F", "4e", 0.1199, 0.655, 0.6122], ["F", "4e", 0.1325, 0.2149, 0.4734], ["F", "4e", 0.2353, 0.2517, 0.7209]], "relaxed_in": "r²SCAN+rVV10", "starting_structure": "a measured one from the Crystallography Open Database"}, "values": {"refractive_index_at_long_wavelengths": 1.4, "electronic_permittivity": 1.96, "refractive_index_at_589_nm": 1.41, "birefringence_at_long_wavelengths": 0.008, "birefringence_at_589_nm": 0.008, "abbe_number": 100, "onset_of_direct_absorption_at_1_per_μm_eV": 8.41, "onset_above_band_gap_eV": 0.39, "onset_of_direct_absorption_at_10_per_μm_eV": 9.87, "direct_absorption_at_589_nm_per_μm": 0, "efficiency_of_an_ideal_solar_cell_0.5_μm_thick_by_direct_absorption_percent": 0.0}, "ground_state": {"method": "r²SCAN+rVV10", "program": "dft", "energy_above_hull_meV_per_atom": 34, "magnetic_order": "none"}, "notes_on_the_results": {"notes": ["Every transition is moved up by 1.41 eV, which makes the least direct gap 8.04 eV, as in HSE06. The band gap in HSE06 is 8.02 eV, and without phonons nothing is absorbed between the two.", "The transition across r²SCAN+rVV10's least direct gap, at Γ, is weak: its Kane energy 2|p|²/m is 0.19 eV, as a mean over polarisations. That is summed over the 2 transitions within about 0.03 eV of the lowest. The first transition at that point whose mean Kane energy is 1 eV or more lies 1.59 eV higher.", "Direct absorption that is under 1 per μm, but can still matter in a thick piece, begins at the least direct gap of 8.04 eV.", "Some polarisation reaches 1 per μm at 8.10 eV, and at 9.58 eV all of them do, a spread of 1.49 eV. The first polarisation lies along b and the last at 22° from a, 90° apart.", "The remaining notes are on the crystal's structure and ground state.", "Its volume ends 6% smaller than in the measured structure from which it began. The calculation leaves out thermal and zero-point expansion."]}, "run_times": {"this_property": ["HSE06 single point with band energies (68 atoms, 12 k-points, bands at 8 k-points): 50 s on 16 vCPUs (AMD EPYC).", "r²SCAN+rVV10 single point with independent-particle optics, 2 runs (68 atoms, 30 k-points): 35 s (1 k-point for the optics, 117 empty bands) and 8.7 min (164 empty bands) on 16 vCPUs (AMD EPYC).", "Together these used 2.7 vCPU-hours."]}}